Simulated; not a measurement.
{"material": "Fm-3m Ni(111) on P2₁/m MoTe₂(001)", "family": "joints between two conductors", "design": {"substrate": "MoTe2 P2_1/m", "film": "Ni", "fit": 1}, "method": "One abrupt interface between two stoichiometric slabs in vacuum, at 0 K, with the film strained to the substrate. Indices are on the axes of each space group's standard setting. Each crystal was relaxed beforehand in r²SCAN+rVV10 in VASP. The learned potential PET-MAD ranked its faces and endings, and with D3 chose the arrangement, and but for magnetic metals and some other magnets set the film's thinning and inner displacements and each slab's far face, which DFT holds as they are. r²SCAN+rVV10 in our DFT code (PAW, 480 eV, dipole correction) relaxed up to 6 Å on each side of the interface, and the same atoms of each slab alone, for up to three pairs of endings. The values are those of the pair with the highest work of separation less the cost of its two cuts, which is the potential's less what the bare slabs gain in DFT.", "check_against_measurements": {"summary": "The works were compared with published values for 30 pairs. The 6 pairs of solid elements, whose values rest on estimated surface energies, were 0.27 J/m² off (root mean square), but the 24 of a metal on a carbide, nitride or boride, mostly measured as liquid drops and then raised by 28% (the median by which the solid metals' calculated surface energies exceed their liquids' measured surface tensions), were 1.3 J/m² too high on average, and their differences hardly beat predicting none (1.15 against 1.26 J/m²). The work functions of 41 faces, nearly all of elements, were 0.31 eV off, and 0.11 eV too low on average. Works between other compounds, and the distance, are unchecked. About a fifth of the library was added after this comparison: most of its magnets, ordered alloys and semimetals, every crystal of over 24 atoms, and those with Pr, Nd or a noble gas.", "properties": {"work of separation": {"bar": "missed, with an error in a change of 1.18 J/m², against a bar of 0.45 and 1.44 for predicting no change", "least_change_taken_as_resolved": "1.45 J/m²"}, "contact potential": {"bar": "missed, with an error in a change of 0.41 eV, against a bar of 0.30 and 0.82 for predicting no change", "least_change_taken_as_resolved": "0.45 eV"}}}, "warnings": ["Nothing tests how far the two crystals would react in time, or whether this interface could be grown. Other faces, endings or oxygen contents can give very different values."], "caution": "Some of these results are doubtful; see the notes after them.", "substrate": {"formula": "MoTe2", "space_group": "P2_1/m", "lattice_lengths_A": [6.331, 3.497, 14.167], "face": "(001)", "cells_in_the_ending": 1, "outer_planes_before_relaxing": "Te, Te at 0.6 Å, Mo₂ at 2.1 Å", "on_the_relaxed_bare_face": "each element's outermost atom lies at a depth of 0.0 Å for Te and 2.0 Å for Mo", "bare_work_function_eV": 4.76}, "film": {"formula": "Ni", "space_group": "Fm-3m", "lattice_lengths_A": [3.469, 3.469, 3.469], "face": "(111)", "cells_in_the_ending": 1, "outer_planes_before_relaxing": "Ni, Ni at 2.0 Å", "note": "The lattice lengths are the unstrained crystal's, and the bare levels the strained film's.", "bare_work_function_eV": 5.1}, "fit": "9 cells of Ni(111) on 2 of MoTe₂(001), with [1-10] along [010], in 44.3 Å² and 78 atoms; the film is strained by −0.7% and −5.0% in the plane and +3.1% along its normal", "values": {"work_of_separation_J_per_m2": 1.49, "shortest_distance_across_A": 2.46, "contact_potential_eV": 0.35}, "standard_errors": {}, "definitions": {"work_of_separation_J_per_m2": "The energy to part the interface into two relaxed slabs, with the film still strained.", "shortest_distance_across_A": "The shortest distance between an atom of the substrate and one of the film.", "contact_potential_eV": "The film's work function less the substrate's, on the bare faces that join."}, "search": ["the learned potential PET-MAD, with D3's dispersion, relaxed 32 placings of 2 pairs of endings, and has a work of separation of 1.97 J/m² for this one", "MoTe₂ ends, before relaxing and in one cell of its face, in Te, Te at 0.6 Å, Mo₂ at 2.1 Å", "in the search, ferromagnetic Ni kept its bulk's structure throughout"], "other_endings": ["in the same DFT with MoTe₂ ending in another arrangement of the same planes, which ranks 0.00 J/m² behind: contact potential +0.34 eV and work of separation 1.49 J/m², with a bare work function of 4.77 eV for MoTe₂ and Ni–Te nearest across (its joined cell's furthest atom, of Te, moved 1.01 Å)", "another pair of endings ties with the first, in this ranking or in the potential's alone, so its values could have come first"], "bonding": "shortest distance across 2.46 Å (Ni–Te, the film's atom first); contacts within 1.17 times their covalent radii and 0.7 Å of both atoms' shortest: Ni–Te 18.1 per nm² at 2.46–2.75 Å", "structure": {"cell_A": [[-6.995, 0.0, 0.0], [-3.497, -6.331, 0.0], [0.0, 0.0, 38.4]], "symbols": "Te Te Mo Mo Te Te Te Te Mo Mo Te Te Te Te Mo Mo Te Te Te Te Mo Mo Te Te Ni Ni Ni Ni Ni Ni Ni Ni Ni Ni Ni Ni Ni Ni Ni Ni Ni Ni Ni Ni Ni Ni Ni Ni Ni Ni Ni Ni Ni Ni Ni Ni Ni Ni Ni Ni Ni Ni Ni Ni Ni Ni Ni Ni Ni Ni Ni Ni Ni Ni Ni Ni Ni Ni", "substrate_atoms": 24, "positions_from_the_learned_potential_A": [[-4.37, -2.7, 7.49], [-6.12, -5.89, 8.06], [-6.12, -2.03, 9.44], [-4.37, -4.32, 9.64], [-4.38, -0.47, 10.99], [-6.12, -3.66, 11.59], [-9.61, -6.26, 14.47], [-4.36, -3.02, 15.0], [-4.36, -0.56, 16.43], [-6.04, -4.56, 16.56], [-6.07, -2.12, 18.06], [-4.36, -5.3, 18.5], [-7.87, -2.7, 7.49], [-9.62, -5.89, 8.06], [-2.62, -2.03, 9.44], [-7.87, -4.32, 9.64], [-0.88, -0.47, 10.99], [-2.62, -3.66, 11.59], [-6.1, -6.26, 14.48], [-7.86, -3.05, 15.04], [-0.85, -0.61, 16.43], [-2.67, -4.56, 16.56], [-2.64, -2.11, 18.03], [-7.85, -5.16, 18.45], [-3.07, -0.63, 30.91], [-4.23, -1.34, 28.84], [-3.07, -2.04, 26.78], [-3.07, -0.63, 24.71], [-4.23, -1.34, 22.65], [-3.07, -2.04, 20.58], [-5.4, -0.63, 30.91], [-6.56, -1.34, 28.84], [-5.4, -2.04, 26.78], [-5.4, -0.63, 24.71], [-6.56, -1.34, 22.65], [-5.4, -2.04, 20.58], [-0.74, -0.63, 30.91], [-1.9, -1.34, 28.84], [-7.73, -2.04, 26.78], [-0.74, -0.63, 24.71], [-1.9, -1.34, 22.65], [-7.73, -2.04, 20.58], [-5.4, -4.85, 30.91], [-6.56, -5.56, 28.84], [-5.4, -6.26, 26.78], [-5.4, -4.85, 24.71], [-6.56, -5.56, 22.65], [-5.4, -6.26, 20.58], [-7.73, -4.85, 30.91], [-8.9, -5.56, 28.84], [-7.73, -6.26, 26.78], [-7.73, -4.85, 24.71], [-8.9, -5.56, 22.65], [-7.73, -6.26, 20.58], [-3.07, -4.85, 30.91], [-4.23, -5.56, 28.84], [-10.06, -6.26, 26.78], [-3.07, -4.85, 24.71], [-4.23, -5.56, 22.65], [-10.06, -6.26, 20.58], [-4.23, -2.74, 30.91], [-5.4, -3.45, 28.84], [-4.23, -4.15, 26.78], [-4.23, -2.74, 24.71], [-5.4, -3.45, 22.65], [-4.23, -4.15, 20.58], [-6.56, -2.74, 30.91], [-7.73, -3.45, 28.84], [-6.56, -4.15, 26.78], [-6.56, -2.74, 24.71], [-7.73, -3.45, 22.65], [-6.56, -4.15, 20.58], [-1.9, -2.74, 30.91], [-3.07, -3.45, 28.84], [-8.9, -4.15, 26.78], [-1.9, -2.74, 24.71], [-3.07, -3.45, 22.65], [-8.9, -4.15, 20.58]], "relaxed_positions_A": [[-4.37, -2.7, 7.49], [-6.12, -5.89, 8.06], [-6.12, -2.03, 9.44], [-4.37, -4.32, 9.64], [-4.38, -0.47, 10.99], [-6.12, -3.66, 11.59], [-9.62, -6.26, 14.45], [-4.36, -3.01, 15.02], [-4.36, -0.54, 16.39], [-6.04, -4.58, 16.57], [-6.07, -2.13, 17.99], [-4.35, -5.3, 18.53], [-7.87, -2.7, 7.49], [-9.62, -5.89, 8.06], [-2.62, -2.03, 9.44], [-7.87, -4.32, 9.64], [-0.88, -0.47, 10.99], [-2.62, -3.66, 11.59], [-6.09, -6.25, 14.46], [-7.85, -3.06, 15.06], [-0.86, -0.59, 16.42], [-2.67, -4.58, 16.57], [-2.64, -2.13, 17.97], [-7.85, -5.19, 18.46], [-3.07, -0.58, 30.86], [-4.23, -1.28, 28.8], [-3.07, -1.98, 26.73], [-3.07, -0.62, 24.68], [-4.23, -1.35, 22.6], [-3.05, -2.06, 20.49], [-5.4, -0.58, 30.86], [-6.56, -1.28, 28.8], [-5.4, -1.98, 26.73], [-5.4, -0.62, 24.69], [-6.56, -1.34, 22.66], [-5.42, -2.06, 20.51], [-0.73, -0.58, 30.86], [-1.9, -1.28, 28.8], [-7.73, -1.98, 26.73], [-0.74, -0.62, 24.71], [-1.9, -1.35, 22.64], [-7.73, -2.07, 20.64], [-5.4, -4.8, 30.86], [-6.56, -5.5, 28.8], [-5.4, -6.2, 26.73], [-5.4, -4.83, 24.71], [-6.56, -5.56, 22.69], [-5.4, -6.29, 20.69], [-7.73, -4.8, 30.86], [-8.89, -5.5, 28.8], [-7.73, -6.2, 26.73], [-7.73, -4.84, 24.71], [-8.9, -5.56, 22.69], [-7.73, -6.3, 20.67], [-3.07, -4.8, 30.86], [-4.23, -5.5, 28.8], [-10.06, -6.2, 26.73], [-3.07, -4.83, 24.71], [-4.23, -5.56, 22.71], [-10.07, -6.29, 20.68], [-4.23, -2.69, 30.86], [-5.4, -3.39, 28.8], [-4.23, -4.09, 26.73], [-4.23, -2.72, 24.67], [-5.41, -3.44, 22.66], [-4.23, -4.14, 20.7], [-6.56, -2.69, 30.86], [-7.73, -3.39, 28.8], [-6.56, -4.09, 26.73], [-6.56, -2.72, 24.7], [-7.73, -3.45, 22.7], [-6.57, -4.17, 20.67], [-1.9, -2.69, 30.86], [-3.07, -3.39, 28.8], [-8.89, -4.09, 26.73], [-1.91, -2.72, 24.7], [-3.06, -3.44, 22.65], [-8.89, -4.17, 20.67]], "largest_force_eV_per_A": 0.047}, "notes_on_the_results": {"warnings": ["MoTe₂ has few states at its Fermi level, which its faces, strain or doping can therefore move, and it's calculated without spin–orbit coupling."]}, "run_times": ["structure search with the learned potential PET-MAD and D3 (78 atoms): 197 s on 16 vCPUs (AMD EPYC).", "r²SCAN+rVV10 relaxation of a slab in our DFT code, 5 runs (24 to 78 atoms): 96 to 3,099 s each on 16 vCPUs (Intel Xeon).", "r²SCAN+rVV10 single point of a slab in our DFT code, 3 runs (54 to 78 atoms): 240 to 961 s each on 60 vCPUs (AMD EPYC).", "r²SCAN+rVV10 single point of a slab in our DFT code, 2 runs (24 atoms): 99 to 109 s each on 16 vCPUs (Intel Xeon)."]}